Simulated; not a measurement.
{"formula": "NdYCu2O4", "space_group": "P-3m1", "property": "orbital make-up of the electronic states", "method": {"name": "r²SCAN, with Löwdin's projections of the states", "program": "our DFT code", "known_error": "In our tests on 61 crystals, our DFT code and VASP agreed within 0.05 eV on a centre and 1 point on a share nine times in ten, but another choice of orbitals often changes a share by 10 to 60% of itself, and typically moves a centre by 0.1 eV, or by 0.3 for an early metal's d and 0.7 for a metal's p."}, "notes": ["Our DFT code projects the states on free atoms' orbitals, made orthogonal by Löwdin's method, and our own script averages over energy, so counts and shares are approximate.", "A shell's centre is the mean energy of the middle 80% of its filled states, over all its element's atoms, and its marks are the means around their 10% and 90% points. Its count includes its share of the bonds, so a formally empty shell has one too.", "What a shell has below the lowest energy that is counted, as in the 2s bands of N, O and F, is left out, so its count can be short.", "Energies are from the valence-band top, and states are counted down to −12 eV. A shell may have gaps between its marks, so its centre is a mean and needn't be a level. Weight in a distant band can pull a mark far out, and the centre too.", "The shares of the highest filled and the lowest empty state are means over any states that are degenerate with them. Those within 0.3 eV can differ, since a flatter band nearby can outweigh that state.", "The rest of the states lies in shells that aren't named, such as most elements' outer s, or in no orbital, as between the atoms. Most metals' empty p shells aren't projected on, so their neighbours' counts and shares take in part of that weight.", "The d shells of Nd and Y are wide enough to take in part of the neighbours' states, so their weight in the filled states can be too high.", "The remaining notes are on the crystal's structure and ground state.", "Nd is calculated as trivalent, with its 4f electrons held in the core, so their moment and levels are left out. Its PAW file is pslibrary's, regenerated with an added f projector that was set by agreement with VASP.", "r²SCAN binds monovalent Cu in oxides too weakly against divalent Cu and the metal, by about 0.1 eV for each Cu atom in our test against measurement. So it makes Cu₂O unstable against CuO and Cu, though the real one is stable.", "r²SCAN puts Cu's and Ag's filled d levels too high, so such a compound's gap is typically 0.8 to 1.5 eV too narrow, and can close."], "values": {"filled_shells": {"Nd 5d": {"electrons_per_atom": 1.3, "centre_eV": -3.55, "lower_mark_eV": -5.1, "upper_mark_eV": -0.7}, "Y 4d": {"electrons_per_atom": 1.2, "centre_eV": -3.54, "lower_mark_eV": -5.1, "upper_mark_eV": -0.7}, "Cu 3d": {"electrons_per_atom": 9.6, "centre_eV": -0.97, "lower_mark_eV": -3.3, "upper_mark_eV": -0.2}, "O 2p": {"electrons_per_atom": 5.0, "centre_eV": -3.43, "lower_mark_eV": -4.9, "upper_mark_eV": -1.3}}, "shares_within_0.3_eV_of_the_valence_band_top_percent": {"Cu 3d": 67, "O 2p": 24, "Nd 5d": 1, "Y 4d": 1, "the rest": 7}, "shares_within_0.3_eV_of_the_conduction_band_bottom_percent": {"Y 4d": 27, "Nd 5d": 25, "O 2p": 9, "Cu 3d": 4, "the rest": 35}, "shares_of_the_highest_filled_state_percent": {"Cu 3d": 62, "O 2p": 37, "the rest": 1}, "shares_of_the_lowest_empty_state_percent": {"Y 4d": 28, "Nd 5d": 27, "O 2p": 9, "Cu 3d": 2, "the rest": 34}}, "structure": {"cell": {"a": 3.641, "c": 11.344}, "sites": [["Nd", "1a", 0, 0, 0], ["Y", "1b", 0, 0, 0.5], ["Cu", "2d", "1/3", "2/3", 0.2552], ["O", "2d", "1/3", "2/3", 0.0964], ["O", "2d", "1/3", "2/3", 0.4142]], "relaxed_in": "r²SCAN", "starting_structure": "a calculated one from the Open Quantum Materials Database"}, "ground_state": {"method": "r²SCAN", "program": "our DFT code", "energy_above_hull_meV_per_atom": 45, "magnetic_order_without_4f_moments": "none"}, "run_times": {"this_property": ["Our DFT code, r²SCAN single point with density of states (8 atoms, 192 k-points, 1,620-point k-mesh for the density of states): 5 s on 16 vCPUs (AMD EPYC)."]}}